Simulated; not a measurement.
{"formula": "Sc2O3", "space_group": "Ia-3", "property": "large polarons", "method": {"name": "r²SCAN, by Fröhlich's model and Feynman's solution of it, from the band masses, the Born charges and the vibrations at Γ", "program": "our DFT code", "known_error": "In our tests on six simple semiconductors and halides, the electrons' coupling lay within 20% of the value that follows from measurements in five (listed by Devreese, arXiv:cond-mat/0004497) and was half of it in CuCl (whose measured phonon we took from memory), and holes, edges of d or f bands and compounds of Pb, Bi or Po weren't tested."}, "notes": ["Masses are in electron masses, at the polar phonons' energy from each band edge, and α is the Fröhlich coupling. The model leaves out short-range forces, which can trap a carrier whatever its α.", "The remaining notes are on the crystal's structure and ground state.", "The gap in r²SCAN is typically 20 to 30% too narrow, by our tests."], "caution": "Some of these results are doubtful; see the notes after them.", "values": {"electron_frohlich_coupling": 2.31, "electron_polaron_binding_meV": 205, "electron_polaron_mass_m_e": 1.8, "hole_frohlich_coupling": 4.02, "hole_polaron_binding_meV": 365, "hole_polaron_mass_m_e": 10, "mean_longitudinal_polar_phonon_meV": 86}, "structure": {"cell": {"a": 9.836}, "sites": [["Sc", "8a", 0, 0, 0], ["Sc", "24d", 0.2859, 0, 0.25], ["O", "48e", 0.0955, 0.1415, 0.6311]], "relaxed_in": "r²SCAN", "starting_structure": "a measured one from the Crystallography Open Database"}, "ground_state": {"method": "r²SCAN", "program": "our DFT code", "energy_above_hull_meV_per_atom": 0, "magnetic_order": "none"}, "notes_on_the_results": {"notes": ["ε∞ is 4.26 and ε₀ is 15.6, and 1/ε∞ − 1/ε₀, as a mean over directions, is 0.171. The longitudinal polar modes that screen most lie between 75 and 89 meV.", "Electrons, at Γ: the conductivity mass is 1.2, and α uses ⟨√m⟩² = 1.2. Summed over the polar modes, α is 2.31, and with a mean phonon of 86 meV the length √(ħ/2mω) is 6.2 Å. The polaron is bound by 205 meV, and its mass is 1.8.", "Holes, at Γ: the conductivity mass is 3.5, and α uses ⟨√m⟩² = 3.5, over 3 bands. Summed over the polar modes, α is 4.02, and with a mean phonon of 86 meV the length √(ħ/2mω) is 3.6 Å. The polaron is bound by 365 meV, and its mass is 10. The bands' mixing, which is left out, would make the polaron heavier. By direction and band, the masses run from about 0.63 to 21 or more, so one mass stands for them only roughly. So heavy a carrier, with so short a length, may really be a small polaron, which this model doesn't describe.", "The remaining notes are on the crystal's structure and ground state.", "Only estimates put some other structures of this formula higher, so one may still be lower. They rest partly on a stored DFT result in ABINIT's r²SCAN, shifted by a fit to the scale of our DFT code's r²SCAN, and partly on a structure that a learned potential relaxed, and DFT didn't."]}, "run_times": {"this_property": ["Our DFT code, r²SCAN DFPT Γ-point phonons, permittivity and Born charges with their ground state (40 atoms, 3×3×3 k-mesh): 9.7 min on 16 vCPUs (Intel Xeon).", "Our DFT code, r²SCAN single point with band energies (40 atoms, 3×3×3 k-mesh, bands at 56 k-points): 17 s on 16 vCPUs (AMD EPYC).", "Together these used 2.7 vCPU-hours."]}}